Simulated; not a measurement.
{"formula": "BaSb2Se4", "space_group": "P2_1/c", "property": "point defect", "of": {"defect": "Ba on Sb's site", "site": ["Sb", "4e", 0.3956, 0.0347, 0.5936]}, "method": {"name": "r²SCAN+rVV10 supercell at one k-point, searched from several starting structures in PBEsol, corrected for its size, and set against HSE06's band edges", "program": "VASP 6.6.1, with our DFT code for the band edges and the permittivity, and pydefect 0.10.1 for the correction"}, "notes": ["Only the nearest neighbours are listed, so longer bonds may be left out.", "The remaining notes are on the crystal's structure and ground state.", "The gap in r²SCAN+rVV10 is typically 20 to 30% too narrow, by our tests."], "caution": "Some of these results are doubtful; see the notes after them.", "structure": {"cell": {"a": 8.572, "b": 20.863, "c": 12.495, "beta": 132.21}, "sites": [["Ba", "4e", 0.1572, 0.1913, 0.1053], ["Ba", "4e", 0.3378, 0.7039, 0.8951], ["Sb", "4e", 0.0106, 0.5058, 0.3551], ["Sb", "4e", 0.1611, 0.6224, 0.1422], ["Sb", "4e", 0.3773, 0.1108, 0.882], ["Sb", "4e", 0.3956, 0.0347, 0.5936], ["Se", "4e", 0.0168, 0.0362, 0.6654], ["Se", "4e", 0.1906, 0.6454, 0.3595], ["Se", "4e", 0.2017, 0.2172, 0.8564], ["Se", "4e", 0.2321, 0.1553, 0.5717], ["Se", "4e", 0.2343, 0.5879, 0.6787], ["Se", "4e", 0.3174, 0.7301, 0.1461], ["Se", "4e", 0.3643, 0.0584, 0.0695], ["Se", "4e", 0.3978, 0.0758, 0.3967]], "relaxed_in": "r²SCAN+rVV10", "starting_structure": "a measured one from the Crystallography Open Database"}, "values": {"host_band_gap_eV": 1.64, "stable_charges": [0, -1], "further_charges_may_be_stable": true, "transition_levels": [{"charges": "0/-1", "above_valence_band_eV": null, "below_conduction_band_eV": null}], "formation_energy_with_fermi_level_at_valence_band_top_eV": {"+1": 0.99, "0": null, "-1": 0.79}, "formation_energy_with_fermi_level_in_mid_gap_eV": -0.03, "growth_for_these_energies": {"favours_the_defect": "most", "chemical_potentials_from_elements_at_0_K_eV": {"Ba": -4.33, "Sb": -0.22}, "in_equilibrium_with": ["solid BaSe from the Materials Project", "solid Ba₄Sb₄Se₁₁ from the Materials Project"]}, "opposite_growth": {"chemical_potentials_from_elements_at_0_K_eV": {"Ba": -4.68, "Sb": 0.0}, "in_equilibrium_with": ["elemental Sb", "solid Sb₂Se₃ from the Materials Project"], "adds_to_formation_energy_eV": 0.57}}, "ground_state": {"method": "r²SCAN+rVV10", "program": "our DFT code", "energy_above_hull_meV_per_atom": 0, "magnetic_order": "none"}, "notes_on_the_results": {"notes": ["Charges from +1 to −1 were calculated, in a supercell of 112 atoms whose images lie 12.5 Å apart. There, at one mean-value k-point, away from Γ, VASP relaxed eleven defect structures with PBEsol, and then, with r²SCAN+rVV10, the best at each charge that the defect held. A relaxation stops, often at its first step in the second functional, once it is predicted to gain under 4 meV more in the first or 8 meV in the second, and that gain is counted. One that runs out of steps may have up to 50 meV left. The size correction (after Kumagai and Oba) uses a static permittivity of 17 to 50 by axis. Of three sites it is on the one that is lowest at a charge of −1, by 0.44 and 0.61 eV in PBEsol. Its other charges were started only there, and on another site its levels may differ. Of the four sites that Sb has, only three were calculated.", "Aligned by the mean electrostatic potential, HSE06's valence-band top lies 0.21 eV below r²SCAN+rVV10's, and its conduction-band bottom 0.16 eV above r²SCAN+rVV10's, whose gap is 1.27 eV with the supercell's settings. These values leave out spin–orbit coupling, which narrows the ground state's gap by 0.07 eV. Unless it is said below, a deep level stays put while those edges move, so its depth changes by that edge's shift.", "The level (0/−1) isn't settled: at a charge of 0, the search for a trapped hole found only one that has at most a quarter of its orbital on any one atom, and whose depth this method can't give. It isn't known whether the defect can turn positive.", "At a charge of −1, it has 7 Se at 3.17 to 3.40 Å and 2 Sb at 3.58 to 3.69 Å, where Sb had 5 Se at 2.62 to 3.13 Å, and lies 0.8 Å off the site.", "At a charge of +1 it or the atoms near it can rearrange, but the best such structure that was found misses being stable by 0.23 eV where it comes nearest: it has 7 Se at 3.15 to 3.35 Å and 2 Sb at 3.56 to 3.66 Å, where Sb had 5 Se at 2.62 to 3.13 Å, and lies 1.0 Å off the site, and 2 Se atoms have moved 0.8 to 0.9 Å off their sites, and two Se have formed a bond of 2.41 Å.", "These further numbers aren't settled. A state at a charge of 0 isn't counted, since a carrier might trap itself more deeply. If it is counted, then by r²SCAN+rVV10's own states, at +1, 0 and −1, (0/−1) lies 0.03 eV inside the valence band. A carrier in a wide orbital is counted from its band edge there, and moves with it from r²SCAN to HSE06. The energy of a hole in a wide orbital depends on the cell. At its one k-point, the perfect crystal's highest filled level lies 0.16 eV below the valence-band top. At a charge of 0 the search for a trapped hole found one that is bound by 0.14 eV, but only 14% of it lies on its leading atom. The distortion that traps the hole costs 0.19 eV, so that its light would peak at 1.32 eV.", "These numbers aren't settled, and are only for information. With the Fermi level at the valence-band top, the formation energy came out at 0.77 eV or less at a charge of 0. A bound isn't a run's energy, but that of the next charge with a weakly bound carrier added.", "With the Fermi level less than 0.85 eV below the conduction-band bottom its energy is below zero, so it would form until it had pushed the Fermi level back."], "on_the_method": {"known_error": "This sort of defect wasn't checked systematically, but donors' levels deeper than 0.1 eV were 0.4 eV from measured ones on average, and anion vacancies' 0.6 eV; formation energies were 0.5 eV off for Schottky and Frenkel pairs, nearly all in halides, and a like calculation of neutral oxygen vacancies was 0.8 eV off."}}, "run_times": {"this_property": ["Our DFT code, r²SCAN single point, 2 runs (56 atoms): 21 s (8 k-points) and 43 s (24 k-points) on 16 vCPUs (AMD EPYC).", "Our DFT code, r²SCAN single point with band energies, 6 runs (56 atoms, 8 k-points): from 32 s (bands at 11 k-points) to 1.9 min (bands at 53 k-points) on 16 vCPUs (AMD EPYC), summing to 7.0 min.", "Our DFT code, r²SCAN single point with band energies (56 atoms, 16 k-points, bands at 4 k-points): 3.2 min on 4 vCPUs (Intel Xeon).", "Our DFT code, HSE06 single point with band energies (56 atoms, 4 k-points, bands at 3 k-points): 95 min on 32 vCPUs (Intel Xeon).", "Our DFT code, r²SCAN DFPT Γ-point phonons, permittivity and Born charges with their ground state (56 atoms, 12 k-points, further k-points of its own for the field's response): 17 min on 16 vCPUs (AMD EPYC).", "Our DFT code, r²SCAN DFPT Γ-point phonons with their ground state (56 atoms, 36 k-points): 32 s on one H100 GPU.", "pydefect, finite-size charge corrections, 18 runs: 2 to 7 s each on 4 vCPUs, summing to 55 s.", "Its runs, timed or not, include those on the perfect crystal, and any on an element, but not those behind its hull of competing phases."]}}